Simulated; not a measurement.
{"title": "The residual resistivity of Al2Ti (space group Cmmm) with Al on sites of Ti, 6.2 for each 100 of all its sites, which is 19% of its Ti sites", "composition, at.%": {"Ti": 27.1, "Al": 72.9}, "the perfect crystal": "Al2Ti (space group Cmmm), Cmmm (65)", "series": ["The residual resistivity of Al2Ti (space group Cmmm) with Al on sites of Ti", "The residual resistivity of Al2Ti (space group Cmmm) with defects, about 6 for each 100 of all the crystal's sites", "The residual resistivity of aluminides with Al on sites of the other element, about 6 for each 100 of all the crystal's sites"], "method": "The Kubo–Greenwood formula, summed by our own script on the levels and velocities of plane-wave PAW DFT in VASP 6.6.1, in r²SCAN, PBEsol and LDA, all on structures that PBEsol relaxed at 400 eV on 2×2×2 k-points. Each method has one self-consistent run on each cell, on 8 other inequivalent k-points, at 400 eV, with a Gaussian smearing of 0.1 eV and the PBE PAW datasets Al and Ti_pv. The runs have no spin, and no moments were tried. A periodic cell conducts perfectly by itself, so each one's conductivity, as a mean over directions, was summed with an added scattering rate η of 0.1 to 0.5 eV (a Lorentzian's half width), and fitted to 1/(ρ + aη) + cη. The result is the cells' mean ρ, and the extrapolation is our own. The atoms are at rest, so it leaves out phonons, as well as grain boundaries, surfaces, spin–orbit coupling and localisation beyond the cell.", "structures found by": "Three supercells of different shapes each had 64 Ti and 128 Al sites. In each, 12 random Ti atoms were replaced by Al. Each cell was shaken and relaxed on the learned potential PET-MAD, and PBEsol then relaxed its atoms and its cell. The disorder is frozen in, and wasn't annealed. We didn't calculate whether the crystal would hold so much, or would hold it in this form, so a real film may instead have other defects, clusters or a second phase.", "our tests": "We compared about 680 of our results with about 3 defects for each 100 sites, in PBEsol, with the dilute limit by another method and program, which they needn't match exactly. In hosts with ample carriers, about 530 defects with no spin gave a median of 0.99 times that limit, with four fifths between 0.78 and 1.22 times, and all between 0.3 and 2.5. Another 70 weak scatterers, whose limit is under 5 µΩ·cm, gave 0.8 to 2.3 times, and 34 that were run with spin 0.2 to 1.9. In semimetals and other hosts with few carriers, 46 gave 0.1 to 3.3 times. That leaves out the cases that we call unresolved and ten whose guests lay in another place, and no larger amount was compared. The functionals share these errors, so their spread is no bound on them.", "lab check": "This method narrowly passed its lab check on crystals. r²SCAN (or PBEsol, for three with moments) was off by a factor of 1.32 on average, where our limit for passing is 1.35, against the measured residual resistivities of 21 crystals with 2 to 26% of vacancies or solutes. It gave 0.6 to 1.3 times the measured value, but 3.5 times for one nitride whose perfect crystal is unstable. It put in the right order all ten pairs that differ only in amount, and whose measured values differ by over 20%. None had interstitials or exchanged atoms, and none was of NiAl, TiN, Ru, Mo, Rh or Ir.", "doubts": ["The perfect crystal should give zero, but gives 11 µΩ·cm in r²SCAN, 14 µΩ·cm in PBEsol and 14 µΩ·cm in LDA, as the fit can take low transitions between a crystal's own bands for scattering. This value may be too high by about as much."], "results": {"r²SCAN": {"the residual resistivity, in µΩ·cm": 104, "the same from each cell alone, µΩ·cm": [113, 104, 95.6], "the same from η of 0.2 to 0.6 eV, µΩ·cm": 109, "the same for the perfect crystal, which should give zero, µΩ·cm": 11.3, "states at the Fermi level, per eV and atom": 0.46, "the perfect crystal's states there": 0.37}, "PBEsol": {"the residual resistivity, in µΩ·cm": 106, "the same from each cell alone, µΩ·cm": [114, 104, 98.2], "the same from η of 0.2 to 0.6 eV, µΩ·cm": 110, "the same for the perfect crystal, which should give zero, µΩ·cm": 13.6, "states at the Fermi level, per eV and atom": 0.51, "the perfect crystal's states there": 0.42}, "LDA": {"the residual resistivity, in µΩ·cm": 107, "the same from each cell alone, µΩ·cm": [116, 106, 99.9], "the same from η of 0.2 to 0.6 eV, µΩ·cm": 112, "the same for the perfect crystal, which should give zero, µΩ·cm": 13.7, "states at the Fermi level, per eV and atom": 0.51, "the perfect crystal's states there": 0.42}}, "the methods' range, as % of their mean": 3, "the resistivity over the number of defects for each 100 of all the sites, µΩ·cm": {"r²SCAN": 17, "PBEsol": 17, "LDA": 17}, "each element's rough share of the states at the Fermi level within the atoms' spheres, in r²SCAN, %": {"Ti": 85, "Al": 15}, "the relaxed cells, in PBEsol": {"density, g/cm³": 3.45, "the perfect crystal's density, g/cm³": 3.62, "swelling over the perfect crystal with as many sites, % by volume (unsure by 0.5 points or more)": 1.0, "the largest principal strain of any cell against the perfect crystal, at equal volumes, % (unsure by up to 2 points)": 0.6, "rms move of the atoms from their sites, Å": 0.07, "shortest and typical distance from an atom of the first element to the nearest of the second, Å": {"Ti–Ti": [2.92, 2.97], "Ti–Al": [2.67, 2.72], "Al–Al": [2.67, 2.76]}}, "the first cell": {"vectors, Å": [[-1.967, -6.006, 11.929], [-13.76, 6.012, 0.005], [-3.936, -12.042, -7.968]], "atoms, Å": [["Al", -13.76, -12.02, 3.97], ["Al", -13.77, -6.02, -5.95], ["Al", -11.79, -8.07, -6.01], ["Al", -13.78, -9.93, 5.95], ["Al", -11.82, -9.92, -3.97], ["Al", -11.8, -5.97, -3.99], ["Al", -13.78, -6.0, -2.0], ["Al", -11.81, -7.98, -2.0], ["Al", -11.8, -3.93, -1.99], ["Al", -11.8, -9.92, -0.04], ["Al", -11.79, -6.01, 0.0], ["Al", -13.76, -6.02, 1.98], ["Al", -11.78, -8.08, 2.02], ["Al", -11.79, -3.95, 1.99], ["Al", -11.79, -6.04, 3.98], ["Al", -13.78, -6.02, 5.96], ["Al", -11.85, -8.06, 5.94], ["Al", -11.79, -3.98, 5.9], ["Al", -11.76, -2.07, 7.94], ["Al", -11.83, -5.99, 7.93], ["Al", -11.81, 0.0, -2.0], ["Al", -9.84, -2.07, -1.98], ["Al", -11.8, -3.96, 9.99], ["Al", -9.82, -0.01, -0.01], ["Al", -11.77, 0.04, 2.01], ["Al", -9.82, -2.08, 1.99], ["Al", -9.79, 2.06, 1.94], ["Al", -9.8, -0.01, 3.99], ["Al", -11.76, -0.01, 5.96], ["Al", -9.82, -2.07, 5.94], ["Al", -13.79, -9.98, -1.97], ["Al", -13.76, -12.04, -0.01], ["Al", -15.72, -12.07, 1.98], ["Al", -9.82, -2.06, 9.96], ["Al", -13.76, -9.97, 1.99], ["Al", -5.9, -3.89, 7.96], ["Al", -9.84, -12.01, -0.03], ["Al", -11.8, -11.99, 1.96], ["Al", -9.85, -14.07, 2.01], ["Al", -9.83, -9.98, 1.94], ["Al", -9.82, -8.14, 3.99], ["Al", -9.83, -12.03, 3.97], ["Al", -9.84, -6.04, -5.96], ["Al", -7.86, -8.1, -5.97], ["Al", -9.82, -10.06, 5.96], ["Al", -9.85, -8.1, 7.92], ["Al", -7.86, -6.06, -3.98], ["Al", -9.82, -6.0, -2.01], ["Al", -7.85, -8.09, -2.0], ["Al", -7.86, -3.96, -1.96], ["Al", -7.87, -6.04, -0.01], ["Al", -9.83, -6.07, 2.01], ["Al", -7.88, -8.1, 1.98], ["Al", -7.86, -3.95, 1.98], ["Al", -7.87, -6.04, 3.99], ["Al", -9.83, -6.05, 5.95], ["Al", -7.81, -8.06, 5.94], ["Al", -7.87, -3.95, 5.96], ["Al", -7.86, -6.0, 7.94], ["Al", -9.83, -6.05, 9.9], ["Al", -5.9, -2.07, -1.97], ["Al", -7.86, -3.93, 9.95], ["Al", -5.9, 0.01, 0.0], ["Al", -7.85, 0.06, 2.02], ["Al", -5.89, -2.08, 1.98], ["Al", -9.84, -9.96, -5.96], ["Al", -5.9, 0.05, 3.99], ["Al", -11.81, -11.98, -2.01], ["Al", -5.9, -2.03, 5.93], ["Al", -9.8, -9.96, -2.03], ["Al", -5.87, -8.15, -3.99], ["Al", -5.88, -12.06, -3.98], ["Al", -7.86, -12.03, -2.01], ["Al", -5.92, -14.12, -1.97], ["Al", -5.88, -10.0, -1.96], ["Al", -5.9, -12.05, -0.01], ["Al", -7.87, -12.01, 1.96], ["Al", -5.91, -14.12, 1.97], ["Al", -5.9, -9.95, 1.99], ["Al", -5.91, -12.04, 3.96], ["Al", -7.85, -12.11, 5.98], ["Al", -5.9, -14.1, 5.89], ["Al", -5.9, -9.95, 5.95], ["Al", -3.95, -6.03, -3.98], ["Al", -5.89, -6.07, -2.03], ["Al", -3.93, -8.07, -1.94], ["Al", -3.96, -3.95, -2.02], ["Al", -3.94, -6.0, -0.01], ["Al", -5.9, -6.0, 1.98], ["Al", -3.93, -8.08, 1.98], ["Al", -3.94, -3.94, 2.0], ["Al", -3.93, -6.0, 3.98], ["Al", -5.9, -5.99, 5.98], ["Al", -3.94, -8.09, 5.96], ["Al", -3.94, -3.94, 5.96], ["Al", -3.94, -5.98, 7.95], ["Al", -5.91, -5.96, 9.93], ["Al", -3.95, -8.05, 9.9], ["Al", -7.87, -15.98, 1.99], ["Al", -2.0, -3.9, 0.0], ["Al", -1.97, -0.01, 0.0], ["Al", -3.94, -0.01, 2.01], ["Al", -1.97, -2.06, 2.02], ["Al", -5.88, -10.0, -6.02], ["Al", -11.71, 2.08, 3.97], ["Al", -15.74, -2.13, -3.98], ["Al", -15.75, -6.06, -3.98], ["Al", -17.7, -6.08, -2.01], ["Al", -15.74, -8.07, -1.95], ["Al", -15.74, -3.98, -1.95], ["Al", -15.74, -6.02, -0.01], ["Al", -3.94, -12.01, 1.97], ["Al", -15.73, -8.1, 1.97], ["Al", -15.74, -3.93, 1.99], ["Al", -15.73, -6.01, 3.96], ["Al", -3.96, -12.07, 5.97], ["Al", -15.73, -8.08, 5.94], ["Al", -15.75, -3.95, 5.93], ["Al", -15.76, -6.03, 7.95], ["Al", -1.99, -6.02, -1.99], ["Al", -13.77, -2.08, -1.95], ["Al", -13.78, 2.05, -1.97], ["Al", -13.75, 0.01, 0.02], ["Al", -1.97, -5.96, 1.98], ["Al", -13.76, -2.07, 1.99], ["Al", -13.76, 2.05, 1.95], ["Al", -17.74, -8.15, -3.98], ["Al", -13.74, 0.03, 3.98], ["Al", -15.73, -0.02, 5.98], ["Al", -13.76, -2.05, 5.9], ["Al", -13.75, 2.03, 6.01], ["Al", -13.81, -3.95, 7.95], ["Al", -13.74, -0.06, 7.97], ["Al", -15.72, 0.01, 9.94], ["Al", -13.75, -2.06, 10.02], ["Al", -17.7, -9.97, 2.0], ["Al", -17.7, -12.05, 3.98], ["Al", -17.69, -6.08, -5.95], ["Al", -11.8, 3.95, 1.95], ["Al", -15.74, -3.99, -6.01], ["Ti", -7.85, 1.89, -0.06], ["Ti", -13.8, -7.92, 3.91], ["Ti", -11.82, -1.89, -3.96], ["Ti", -11.77, -1.91, 0.04], ["Ti", -11.78, -10.15, 4.02], ["Ti", -11.81, -1.9, 3.92], ["Ti", -9.81, -4.08, -4.01], ["Ti", -9.81, -4.14, -0.01], ["Ti", -9.8, 4.12, 0.06], ["Ti", -9.82, -4.1, 3.96], ["Ti", -13.72, -7.92, -3.97], ["Ti", -9.88, -4.09, 7.97], ["Ti", -13.74, -7.94, -0.03], ["Ti", -9.87, -7.92, -0.07], ["Ti", -9.83, -16.18, 4.02], ["Ti", -7.79, -10.13, -4.0], ["Ti", -7.82, -10.14, -0.02], ["Ti", -7.87, -1.85, 0.03], ["Ti", -7.86, -10.14, 4.01], ["Ti", -7.82, -1.93, 3.97], ["Ti", -7.92, -10.09, 7.91], ["Ti", -7.82, -1.9, 7.95], ["Ti", -5.93, -4.15, -0.02], ["Ti", -11.79, -13.93, 3.97], ["Ti", -5.9, -4.13, 3.95], ["Ti", -9.9, -7.9, -3.97], ["Ti", -1.96, -4.13, 4.03], ["Ti", -1.94, -4.12, 7.94], ["Ti", -5.92, -7.91, 0.05], ["Ti", -5.88, -16.16, 3.99], ["Ti", -5.85, -7.88, 3.93], ["Ti", -3.93, -10.12, -3.98], ["Ti", -5.85, -7.92, 7.98], ["Ti", -3.95, -10.12, -0.04], ["Ti", -3.93, -1.89, 0.01], ["Ti", -3.97, -10.16, 3.97], ["Ti", -3.96, -1.9, 3.98], ["Ti", -3.95, -10.14, 7.9], ["Ti", -7.91, -13.94, 0.01], ["Ti", -7.89, -13.91, 3.88], ["Ti", -15.79, -10.16, 0.03], ["Ti", -15.7, -1.86, 0.06], ["Ti", -15.76, -10.14, 3.99], ["Ti", -15.76, -1.88, 3.97], ["Ti", -13.8, -4.11, -3.99], ["Ti", -15.71, -1.94, 7.98], ["Ti", -13.78, -4.14, 0.0], ["Ti", -13.81, 4.11, -0.04], ["Ti", -13.77, -4.13, 3.96], ["Ti", -17.69, -7.92, 0.04], ["Ti", -11.76, 1.86, -0.01], ["Ti", -17.68, -7.88, 3.92]]}, "run_times": ["relaxations with the learned potential PET-MAD, and not DFT, 4 runs (192 atoms): 15 to 27 s each on 4 vCPUs (Intel Xeon).", "PBEsol relaxation, in VASP, 4 runs (192 atoms): 747 to 1,634 s each on 32 vCPUs (AMD EPYC).", "r²SCAN single point with optical matrix elements, in VASP, 6 runs (192 atoms): 1,891 to 3,062 s each on 32 vCPUs (AMD EPYC, Intel Xeon).", "PBEsol single point with optical matrix elements, in VASP, 6 runs (192 atoms): 1,509 to 1,783 s each on 32 vCPUs (AMD EPYC, Intel Xeon).", "LDA single point with optical matrix elements, in VASP, 6 runs (192 atoms): 918 to 2,123 s each on 32 vCPUs (AMD EPYC)."]}